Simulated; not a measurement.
{"step": "Ru(chd)* + O* → Ru* + cyclo[CH(O)CH2CH2CHCHCH]*", "abbreviations": {"chd": "1,3-cyclohexadiene, C6H8"}, "face": "Ru(0001)", "about": "Part of a network of reactions for the thermal atomic layer deposition of Ru on itself. The slab was cut from the crystal at rev-vdW-DF2's lattice (a = 2.711, c = 4.276 Å), and is 6.4 Å thick, with its lowest 50% of atoms held. In rev-vdW-DF2's tests of this slab with Cl, CO and an adatom, a finer k-mesh than the energies' moved an energy of adsorption by up to 0.01 eV (0.5%), a wider cell (where the site was the same) by 0.01 eV (0.6%), and more held layers by 0.07 eV (3.3%), where the percentages are of those energies' mean size.", "method": "Plane-wave PAW DFT in our DFT code. rev-vdW-DF2 made the structures and vibrations, from starts that learned potentials proposed, and r²SCAN+rVV10, optB88-vdW and RPBE are single points on those structures. optB88-vdW is close kin to rev-vdW-DF2, so their agreement shows little, and RPBE has no dispersion, so it binds large fragments too weakly. A star marks what is adsorbed. Each fragment is alone in its cell on a clean face, where a film that grows is crowded and rough. Energies are electronic, with no zero-point energy unless they say so. The slab is Ru64, with its lowest 32 atoms held, in a cell of 1.02 nm² by 25 Å, with a dipole correction. Its k-mesh is 2×2 shifted for structures and 3×3 shifted for energies, which are extrapolated from a Gaussian smearing of 0.2 eV. Each energy had a search for lower electronic states. rev-vdW-DF2's also tested for a magnet, and the other methods have spin only where it found one. Wavenumbers are with the slab held still, so by the reduced mass the stretch of a bond to one of its atoms is too low, by up to about half where that atom is much the lighter. Reactants and products are each at their lowest found, and apart, from runs that aren't among those timed here. Atoms count as bonded within 1.22 times the sum of their covalent radii plus 0.1 Å, and hollows of different stacking aren't told apart.", "search": "The learned potential PET-MAD began 64 scans, and refined the lowest. Another learned potential climbed from 32 copies of the lowest tops. DFT tried 4 of the lowest paths, and a lower one may exist. Moves between sites and conformers are taken to be faster than the step. One calculator jumped between all these structures, which is the likely cause of any warning on its trajectory's energy.", "known_errors": ["Against 15 barriers of small molecules on Ru, Rh, Ir and NiAl, derived from measurements (three are those of functionals that match molecular beams, one of them RPBE), the mean absolute error was 0.41 eV (46% of the mean size) in rev-vdW-DF2, 0.50 (55%) in r²SCAN+rVV10, 0.35 (39%) in optB88-vdW and 0.16 (18%) in RPBE. On average rev-vdW-DF2 put the 7 from the gas 0.56 eV (77%) too low, the 5 splittings on the surface 0.29 eV (31%) too low and the 3 recombinations 0.28 eV (22%) too high. In rev-vdW-DF2, 29 differences between them of over 0.2 eV (0.87 on average) were 58% off, and 86% had the right sign. So rev-vdW-DF2 missed our pass mark (0.2 eV and 25%, with differences under 50% off and 85% right in sign). RPBE met it. Trends between faces are barely tested. No measured case had a halogen, a precursor or a large ligand, or was on Mo or a silicide.", "In all 26 whole reactions that were checked against tabulated enthalpies (of metal halides, carbonyls and RuO₄), all four methods put the way from the gaseous precursor to the film too far uphill, by a mean 1.6 to 1.9 eV a molecule (47% to 57% of the mean size). Their spread doesn't show this error, and how it's shared among the steps is unknown.", "A random 162 steps were searched again on PET-MAD alone, about three times as hard and from another seed. In rev-vdW-DF2 its top was over 0.1 eV lower (about 14% of a typical barrier) in 24, and that much higher in 11. Only 10 of the lower ones were converged saddles that lead to the products, and those were at most 0.5 eV lower.", "As a test of the program alone, VASP made r²SCAN+rVV10 single points on the same structures for 1099 steps of smaller fragments without spin. Its barriers differed from our DFT code's by a mean 0.004 eV (0.6% of their mean size), and by at most 0.03."], "outcome": "The top is a saddle that was converged on DFT's forces, with a negative curvature along its mode. DFT relaxations from its two sides gave the structures before and after it. Those could stop at 0.05 eV/Å, so either may be a shelf and no true minimum.", "top_above_the_reactants_eV": {"rev-vdW-DF2": 2.16, "r²SCAN+rVV10": 2.31, "optB88-vdW": 2.24, "RPBE": 2.83, "range": "0.67 eV, 28% of their mean size (0.15 eV without RPBE)"}, "reaction_energy_eV": {"rev-vdW-DF2": 0.7, "r²SCAN+rVV10": 0.73, "optB88-vdW": 0.76, "RPBE": 1.24, "range": "0.54 eV, 63% of their mean size (0.06 eV without RPBE)", "signs": "agree"}, "rates": {"about": "By transition-state theory, at kT/h over the highest in free energy of the top and the two sides, with no tunnelling, diffusion or count of equivalent paths. Where two fragments meet, a constant is per site, and is to be multiplied by both coverages. The adsorbate's atoms vibrate harmonically on a rigid slab, with imaginary modes and those under 50 cm⁻¹ raised to that, which understates the entropy of what is loosely bound.", "°C": [200, 300, 400], "forward": {"rev-vdW-DF2_zero_point_change_to_the_top_eV": -0.12, "rev-vdW-DF2_prefactor_over_the_top_at_300_°C_per_s": "6.2e+11", "log10_rate_constant_per_s": {"rev-vdW-DF2": [-10.0, -6.2, -3.5], "r²SCAN+rVV10": [-11.5, -7.4, -4.6], "optB88-vdW": [-10.8, -6.9, -4.1], "RPBE": [-17.1, -12.1, -8.5], "range": [7.1, 5.9, 5.0], "range_without_RPBE": [1.5, 1.2, 1.1]}}, "backward": {"rev-vdW-DF2_zero_point_change_to_the_top_eV": -0.12, "rev-vdW-DF2_prefactor_over_the_top_at_300_°C_per_s": "1.0e+13", "log10_rate_constant_per_s": {"rev-vdW-DF2": [-1.4, 1.1, 3.0], "r²SCAN+rVV10": [-2.7, 0.1, 2.1], "optB88-vdW": [-1.5, 1.1, 2.9], "RPBE": [-2.7, 0.1, 2.1], "range": [1.3, 1.0, 0.9], "range_without_RPBE": [1.3, 1.0, 0.9]}}}, "in_rev-vdW-DF2": {"apart": {"Ru(chd)*": "Ru to 3 Ru", "O*": "O to 3 Ru", "Ru*": "Ru to 3 Ru", "cyclo[CH(O)CH2CH2CHCHCH]*": "O to 2 Ru; C to 1 Ru (×2); C to 2 Ru"}, "along_the_path": {"before": {"eV_against_the_top_on_the_structures_mesh": -1.64, "parting_Ru1–C6_Å": 2.15, "forming_C6–O16_Å": 4.21, "bonded": "Ru to 3 Ru; C to 1 Ru (×2); H to 1 Ru; O to 3 Ru"}, "top": {"eV_against_the_top_on_the_structures_mesh": 0.0, "parting_Ru1–C6_Å": 3.98, "forming_C6–O16_Å": 1.93, "bonded": "Ru to 3 Ru; C to 2 Ru; H to 1 Ru; C to 1 Ru (×2); O to 3 Ru"}, "after": {"eV_against_the_top_on_the_structures_mesh": -0.82, "parting_Ru1–C6_Å": 3.65, "forming_C6–O16_Å": 1.45, "bonded": "Ru to 3 Ru; C to 3 Ru; H to 1 Ru; C to 1 Ru (×2); O to 2 Ru"}}, "at_the_top": {"bonds_to_the_slab_Å": {"Ru1–Ru(s)": [2.33, 2.35, 2.51], "C2–Ru(s)": [2.28, 2.4], "H3–Ru(s)": [1.94], "C4–Ru(s)": [2.31], "C14–Ru(s)": [2.22], "O16–Ru(s)": [2.04, 2.04, 2.11]}, "own_bonds_Å": {"C2–H3": 1.15, "C2–C4": 1.45, "C4–C6": 1.43, "C6–C8": 1.49, "C8–H9": 1.14, "C8–C11": 1.54, "C2–C14": 1.44, "C11–C14": 1.52}, "bader_charge_e": -0.94, "bader_charges_e": {"Ru1": -0.05, "C2": -0.19, "C4": -0.1, "C6": 0.11, "C8": 0.03, "C11": 0.05, "C14": -0.11, "O16": -0.85}, "work_function_eV": {"clean": 5.3, "with_it": 3.88}, "d_band_centre_of_the_bonded_atoms_when_clean_eV": -1.46, "largest_move_of_a_slab_atom_Å": 0.17, "wavenumbers_cm-1": "358i 89 99 119 125 158 190 208 219 269 313 358 390 450 492 512 553 672 727 784 822 879 889 928 946 983 1007 1068 1121 1141 1155 1207 1240 1264 1308 1335 1361 1377 1385 1421 2378 2425 2880 2918 2950 2970 3021 3079", "structure_Å": "Ru1 0.00 0.00 1.73; C2 -1.24 -4.49 1.94; H3 -1.18 -5.64 1.91; C4 -2.54 -3.96 2.32; H5 -3.35 -4.67 2.47; C6 -2.62 -2.70 3.01; H7 -3.57 -2.46 3.48; C8 -1.40 -2.03 3.53; H9 -1.31 -1.06 2.93; H10 -1.58 -1.68 4.56; C11 -0.09 -2.83 3.44; H12 0.77 -2.14 3.40; H13 0.02 -3.40 4.38; C14 -0.02 -3.83 2.30; H15 0.86 -4.49 2.39; O16 -2.99 -1.60 1.47; Ru(s) 1.30 -0.99 0.05; Ru(s) -0.17 1.60 0.04; Ru(s) -1.63 -0.96 0.09; Ru(s) -1.54 -5.64 0.00; Ru(s) -0.15 -3.34 0.14; Ru(s) -2.92 -3.25 0.16; Ru(s) -4.25 -0.91 0.02"}}, "run_times": ["a search for a fragment's poses with the learned potential PET-MAD (79 atoms): 239 s on 16 vCPUs (AMD EPYC).", "a search for a step's saddles with the learned potential PET-MAD (80 atoms): 3,171 s on 16 vCPUs (AMD EPYC).", "rev-vdW-DF2 search for a saddle and its ends in our DFT code, with the learned potential PET-MAD choosing the steps, 2 runs (80 atoms): 1,089 to 5,956 s each on 16 vCPUs (AMD EPYC).", "rev-vdW-DF2 relaxation of a slab in our DFT code (64 atoms): 29 s on 16 vCPUs (AMD EPYC).", "rev-vdW-DF2 single point on a slab in our DFT code, with a search for lower electronic states, 3 runs (64 to 80 atoms): 18 to 481 s each on 16 vCPUs (AMD EPYC).", "r²SCAN+rVV10 single point on a slab in our DFT code, with a search for lower electronic states, 2 runs (64 to 80 atoms): 115 to 278 s each on 16 vCPUs (AMD EPYC).", "optB88-vdW single point on a slab in our DFT code, with a search for lower electronic states, 2 runs (64 to 80 atoms): 35 to 57 s each on 16 vCPUs (AMD EPYC).", "RPBE single point on a slab in our DFT code, with a search for lower electronic states, 2 runs (64 to 80 atoms): 31 to 42 s each on 16 vCPUs (AMD EPYC).", "searches for saddles and their ends with a learned potential, and not DFT (80 atoms): 39 s on one shared H100.", "rev-vdW-DF2 force constants of an adsorbate by finite differences in our DFT code, 3 runs (80 atoms): 520 to 767 s each on 16 vCPUs (AMD EPYC, Intel Xeon)."]}